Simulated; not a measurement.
{"formula": "Sr3SeO6", "space_group": "P2_1/c", "property": "Seebeck coefficient against doping and temperature", "of": {"carriers": "electrons"}, "method": {"name": "Boltzmann equation at a constant relaxation time, on r²SCAN's bands with spin–orbit coupling", "program": "The DFT code and BoltzTraP2 26.3.1", "known_error": "In our only tests with gaps over 1 eV in r²SCAN, on three oxides and TiCoSb, whose gaps reach 2.2 eV, it fell short of all 14 measured coefficients, typically by a third. Our checks add no k-points between the lines that a note describes, so a value can occasionally be off by several times what they show, above all where many bands cross near an edge, as in a supercell."}, "notes": ["Each mass is that of one parabolic band with as many electrons and the same conductivity or Seebeck coefficient.", "The values without an axis are for grains of all orientations side by side. In so low a symmetry the axes are the conductivity's principal ones, which are found anew at each doping and temperature.", "While one sign of carrier conducts, the coefficient depends on how the relaxation time changes with energy, and not on its length. The second set of values has scattering in proportion to the density of states, which in doped crystals missed measurements by more, nearly always falling short, and sometimes had the wrong sign.", "Doping only moves the Fermi level in the static crystal's bands, which is crude at 10²¹ per cm³. Phonon drag and polarons are left out, and whether the crystal can be so doped or so heated isn't calculated.", "The remaining notes are on the crystal's structure and ground state.", "The crystal lies 26 meV per atom above another structure of this formula, one built by analogy with a form of Sr₃WO₆, in space group Cc.", "The gap in r²SCAN is typically 20 to 30% too narrow, by our tests."], "structure": {"cell": {"a": 5.78, "b": 5.84, "c": 9.974, "beta": 124.71}, "sites": [["Sr", "2a", 0, 0, 0], ["Sr", "4e", 0.26, 0.0369, 0.7506], ["Se", "2d", 0.5, 0, 0.5], ["O", "4e", 0.2116, 0.0236, 0.2869], ["O", "4e", 0.2881, 0.6816, 0.0368], ["O", "4e", 0.3694, 0.2494, 0.0452]], "relaxed_in": "r²SCAN", "starting_structure": "a calculated one from the Alexandria database"}, "values": {"net_doping_per_cm3": [1e+18, 1e+19, 1e+20, 1e+21], "seebeck_coefficient_microvolt_per_K": {"300 K": [-503, -312, -162, -60], "600 K": [-645, -448, -262, -110], "900 K": [-712, -514, -320, -144]}, "seebeck_coefficient_with_scattering_by_density_of_states_microvolt_per_K": {"300 K": [-414, -221, -66, -23], "600 K": [-530, -334, -155, -46], "900 K": [-606, -409, -220, -73]}, "seebeck_coefficient_by_axis_microvolt_per_K": {"best conducting": {"300 K": [-501, -310, -159, -60], "600 K": [-641, -444, -259, -110], "900 K": [-709, -511, -320, -144]}, "second": {"300 K": [-503, -311, -161, -59], "600 K": [-645, -448, -262, -108], "900 K": [-712, -514, -317, -143]}, "third": {"300 K": [-506, -314, -165, -61], "600 K": [-649, -452, -265, -111], "900 K": [-715, -517, -322, -146]}}, "conductivity_over_relaxation_time_1e18_per_ohm_m_s": {"300 K": [0.034, 0.34, 3.3, 29], "600 K": [0.031, 0.31, 3.1, 26], "900 K": [0.027, 0.27, 2.7, 23]}, "conductivity_over_relaxation_time_by_axis_1e18_per_ohm_m_s": {"best conducting": {"300 K": [0.037, 0.37, 3.5, 29], "600 K": [0.033, 0.33, 3.2, 27], "900 K": [0.028, 0.28, 2.8, 24]}, "second": {"300 K": [0.035, 0.35, 3.4, 29], "600 K": [0.032, 0.32, 3.1, 27], "900 K": [0.028, 0.28, 2.8, 24]}, "third": {"300 K": [0.031, 0.31, 3.1, 28], "600 K": [0.029, 0.29, 2.9, 25], "900 K": [0.026, 0.26, 2.6, 23]}}, "fermi_level_above_the_conduction_band_bottom_eV": {"300 K": [-0.08, -0.01, 0.07, 0.23], "600 K": [-0.23, -0.11, 0.02, 0.21], "900 K": [-0.42, -0.24, -0.05, 0.17]}, "conductivity_mass_in_electron_masses": {"300 K": [0.82, 0.82, 0.84, 0.98], "600 K": [0.9, 0.9, 0.92, 1.1], "900 K": [1.0, 1.0, 1.0, 1.2]}, "seebeck_mass_in_electron_masses": {"300 K": [1.1, 1.1, 1.5, 2.0], "600 K": [1.6, 1.6, 1.7, 2.0], "900 K": [1.8, 1.8, 1.8, 1.9]}, "highest_power_factor_over_relaxation_time_1e10_W_per_m_K2_s": {"300 K": 12, "600 K": 33, "900 K": 49}, "doping_at_that_power_factor_per_cm3": {"300 K": 4e+20, "600 K": 7e+20, "900 K": 8e+20}, "seebeck_coefficient_at_that_power_factor_microvolt_per_K": {"300 K": -97, "600 K": -134, "900 K": -160}, "with_a_coefficient_of_at_least_100_microvolt_per_K": {"highest_power_factor_over_relaxation_time_1e10_W_per_m_K2_s": {"300 K": 12}, "doping_at_that_power_factor_per_cm3": {"300 K": 4e+20}, "seebeck_coefficient_at_that_power_factor_microvolt_per_K": {"300 K": -101}}, "gap_of_these_bands_eV": 3.49}, "ground_state": {"method": "r²SCAN", "program": "dft", "energy_above_hull_meV_per_atom": 26, "magnetic_order": "none"}, "notes_on_the_results": {"notes": ["The bands have a gap of 3.49 eV, against a gap of 3.49 eV without spin–orbit coupling.", "Within 0.3 eV of their bottom, the conduction bands have minima at Γ (one valley), at Γ (one valley, 0.06 eV higher) and at the zone-boundary point k = (0.5, 0.5, −0.5) (one valley, shared by 2 bands, 0.09 eV higher). Here k is in the reciprocal axes of the conventional cell. Valleys with a barrier of under 15 meV between them count as one. Where two bands cross, the interpolation can make the crossing look like a valley.", "The sums count the calculated bands' states within 1.2 eV of the band edges, with BoltzTraP2's limit on the Fermi function's argument (fd._FD_XMAX) set to 60. For the second set, our script finds the mean squared velocity at each energy in bins of 0.005 meV, on up to eight randomly shifted k-meshes.", "BoltzTraP2 interpolated the bands from 576 k-points that symmetry leaves distinct, and misses further points near the edges by about 1 meV. The crystal's lattice planes lie up to 8.2 Å apart, so each k-point near a band edge was put on a line of 12 across the zone, at right angles to those planes. As a check, the sums were repeated with lines of half as many, and with a Fourier series that is smoother from one line to the next, each time with other random shifts. That changes the given tables of Seebeck coefficients and conductivities by 2% or less, with a coefficient's size taken as at least 86 μV/K and at most 500.", "The highest power factor is sought among the dopings of 10¹⁷ to 10²¹ per cm³ that give the coefficient the carriers' own sign, and leave the Fermi level within 0.5 eV of the gap. At 300 K its coefficient is under 100 μV/K in size, so the carriers' own conduction of heat would leave a poor thermoelectric."]}, "run_times": {"this_property": ["r²SCAN+SOC single point with band energies, 3 runs (20 atoms, 36 k-points): from 19 s (bands at 5 k-points) to 2.0 min (bands at 148 k-points) on 16 vCPUs (Intel Xeon), summing to 3.4 min.", "r²SCAN+SOC single point with band energies, 2 runs (20 atoms, 36 k-points): 2.7 min (bands at 210 k-points) and 2.9 min (bands at 211 k-points) on 16 vCPUs (Intel Xeon).", "BoltzTraP2, band interpolation and Boltzmann transport, 3 runs (20 atoms, 17 bands): from 30 s (576 irreducible k-points) to 33 s (303 irreducible k-points) on 4 vCPUs (AMD EPYC), summing to 95 s.", "BoltzTraP2, band interpolation and search for valleys (20 atoms, 17 bands, 161 irreducible k-points): 3 s on 4 vCPUs (AMD EPYC).", "Together these used 2.5 vCPU-hours."]}}